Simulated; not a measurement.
{"formula": "Ca2YMg3", "space_group": "P4/mmm", "property": "magnetic ground state among collinear orders", "method": {"name": "r²SCAN", "program": "dft", "known_error": "On metals with no moment on V to Ni or in an f shell in our tests, it told rightly whether a magnet has a net moment or is an antiferromagnet in 4 of 7, gave moments to 7 of 18 that have no magnetic order, and made weak magnets' moments several times too large. Its competing phases and elements may have used any of our builds. Put on one zero, their energies agreed within 0.13 meV per atom in nine of ten, but about one magnetic run in fifty ended in another state."}, "notes": ["The moments are spins alone, and a site's is that within a sphere whose radius is about 0.4 of its atom's shortest bond."], "caution": "Some of these results are doubtful; see the notes after them.", "structure": {"cell": {"a": 3.886, "c": 11.934}, "sites": [["Ca", "2g", 0, 0, 0.3272], ["Y", "1a", 0, 0, 0], ["Mg", "1d", 0.5, 0.5, 0.5], ["Mg", "2h", 0.5, 0.5, 0.1556]], "relaxed_in": "r²SCAN", "starting_structure": "a calculated one from the Alexandria database"}, "values": {"magnetic_order": "ferromagnetic", "kind_of_order_is_decided_in_this_method": false, "net_moment_μB_per_formula_unit": 0.34, "magnetisation_T": 0.022, "site_moments_μB": {"Y": 0.16}, "spin_polarisation_at_fermi_level_percent": -5, "list_of_orders": [{"order": "parallel spins", "energy_meV_per_magnetic_atom": 0}, {"order": "spins opposed in all of the Y–Y pairs at 11.93 Å", "energy_meV_per_magnetic_atom": 0.5}, {"order": "no moments", "energy_meV_per_magnetic_atom": 23}]}, "ground_state": {"method": "r²SCAN", "program": "dft", "energy_above_hull_meV_per_atom": 15}, "notes_on_the_results": {"notes": ["By their coarse meshes of k-points, the list's energies can be several meV off.", "The polarisation is averaged over about 0.1 eV, and is negative since it favours the minority spin.", "The magnetic order is undecided, since the lowest states are too close to rank with confidence. One of them has opposed spins and no net moment, and the values are for another. DFT often gives a metal weak moments that the real one lacks, so this one's may not be real.", "This is the lowest state found from eight collinear starts. The list's distances and energies, per Y, are from rougher runs with fewer k-points, on the structure relaxed from parallel spins. With the full k-points, and relaxed only where that promised a gain, the best other state lies within 0.1 meV per Y of it."]}}